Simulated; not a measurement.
{"formula": "CuGaCrO4", "space_group": "P4_122", "property": "magnetic ground state among collinear orders", "method": {"name": "r²SCAN+U (U = 3 eV on Cu and 1 eV on Cr)", "program": "dft", "known_error": "On oxides and halides with a U in our tests, it told rightly whether a magnet has a net moment or is an antiferromagnet in 158 of 184, missed measured ordered moments by 0.3 μB on average, and gave an order to 10 of 11 that really have none. Its competing phases and elements may have used any of our builds. Put on one zero, their energies agreed within 0.13 meV per atom in nine of ten, but about one magnetic run in fifty ended in another state."}, "notes": ["The moments are spins alone, and a site's is that within a sphere whose radius is about 0.4 of its atom's shortest bond.", "A label such as O1 counts that element's sites, in the structure's order.", "In our tests on ten oxides and oxychlorides of divalent Cu, the gap in r²SCAN with a U missed measured ones by 0.4 eV on average, and was from 1.0 too narrow to 0.4 too wide."], "caution": "Some of these results are doubtful; see the notes after them.", "values": {"magnetic_order": "ferrimagnetic", "kind_of_order_is_decided_in_this_method": true, "net_moment_μB_per_formula_unit": 2.0, "magnetisation_T": 0.33, "site_moments_μB": {"Cu": -0.69, "Cr": 2.41, "O1": -0.05, "O2": -0.06}, "list_of_orders": [{"order": "the ground state's order (spins opposed in none of the Cr–Cr pairs at 2.91 Å, all of the Cr–Cu pairs at 3.26 Å, all at 3.35 Å and all at 3.51 Å)", "energy_meV_per_magnetic_atom": -60}, {"order": "spins opposed in none of the Cr–Cr pairs at 2.91 Å, all of the Cr–Cu pairs at 3.26 Å, all at 3.35 Å and 3/4 at 3.51 Å", "energy_meV_per_magnetic_atom": -52}, {"order": "spins opposed in half of the Cr–Cr pairs at 2.91 Å, 3/4 of the Cr–Cu pairs at 3.26 Å, 3/4 at 3.35 Å and 3/4 at 3.51 Å", "energy_meV_per_magnetic_atom": -51}, {"order": "spins opposed in all of the Cr–Cr pairs at 2.91 Å, half of the Cr–Cu pairs at 3.26 Å, half at 3.35 Å and 3/4 at 3.51 Å", "energy_meV_per_magnetic_atom": -49}, {"order": "parallel spins", "energy_meV_per_magnetic_atom": 0}]}, "structure": {"cell": {"a": 6.044, "c": 7.822}, "sites": [["Cu", "4c", 0.2519, 0.2519, 0.375], ["Ga", "4a", 0, 0.2493, 0], ["Cr", "4b", 0.5, 0.2503, 0], ["O", "8d", 0.0348, 0.2503, 0.7489], ["O", "8d", 0.2509, 0.465, 0.0017]], "relaxed_in": "r²SCAN+U (U = 3 eV on Cu and 1 eV on Cr)", "starting_structure": "a calculated one from the Open Quantum Materials Database"}, "ground_state": {"method": "r²SCAN+U", "program": "dft", "energy_above_hull_meV_per_atom": 30}, "notes_on_the_results": {"notes": ["By their coarse meshes of k-points, the list's energies can be several meV off.", "Spins are parallel out to 2.89 Å, and opposed in all of the Cr–Cu pairs at 3.29 Å and in all at 3.50 Å.", "This is the lowest state found from 20 collinear starts. The list's distances and energies, per Cu or Cr atom, are from rougher runs with fewer k-points, on the structure relaxed from parallel spins. With the two compared states relaxed and with the full k-points, this state lies 63 meV per Cu or Cr atom below parallel spins. The list leaves out further states, from −43 up.", "The electrons with a U may settle in several states, and this is the lowest that a search found in this cell."]}}